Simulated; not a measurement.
{"formula": "LaRu2SbN", "space_group": "Cmcm", "property": "Mössbauer parameters", "of": {"nucleus": "121Sb"}, "method": {"name": "r²SCAN", "program": "dft", "known_error": "In our tests its isomer shifts missed 16 measured ones by 0.5 mm/s on average, and its quadrupole couplings missed 83 measured ones of various elements, three of them Sb's, by 10% in the median."}, "notes": ["The parameters are for atoms at rest. Velocities are for the γ ray of 37.13 keV. The coupling is eQVzz, for the ground level's tabulated quadrupole moment Q of −543 mb (Stone, IAEA, INDC(NDS)-0833, 2021).", "The isomer shift is against InSb, from the density at the nucleus by a straight line that is fitted to the measured shifts of 16 sites. In our tests that line put InSb itself at +0.47 mm/s, and not at zero. How well it ranks similar crystals hasn't been tested.", "Spin–orbit coupling is left out, which can move the gradients at and beside Sb. In our tests it moved some heavy elements' by next to nothing, and Bi's in Bi₂Se₃ by over half."], "structure": {"cell": {"a": 4.088, "b": 11.828, "c": 7.456}, "sites": [["La", "4c", 0, 0.452, 0.25], ["Ru", "8f", 0, 0.1525, 0.0503], ["Sb", "4c", 0, 0.7284, 0.25], ["N", "4a", 0, 0, 0]], "relaxed_in": "r²SCAN", "starting_structure": "a calculated one from the Alexandria database"}, "values": {"sites": {"Sb": {"isomer_shift_mm_per_s": 2.72, "quadrupole_coupling_mm_per_s": -1.9, "Vzz_1e21_V_per_m2": 4.34, "asymmetry": 0.39, "Vzz_axis": "along b"}}}, "ground_state": {"method": "r²SCAN", "program": "dft", "energy_above_hull_meV_per_atom": 64, "magnetic_order": "none"}, "notes_on_the_results": {"notes": ["By Löwdin's projections, Sb's valence shell holds 1.44 s and 3.40 p electrons, of which the p orbital along the axis of Vzz holds 1.10 electrons, and the two across it 1.15 each on average. These counts move charge from anions to cations, so they compare only between sites with like neighbours, and to about 0.03 electron. In our tests an imbalance of under 0.2 electron followed the gradient poorly. In a few test crystals an s electron was worth about −19 mm/s of shift, and a p electron +1."]}, "run_times": {"this_property": ["r²SCAN single point with electric field gradients, 2 runs (10 atoms): 26 s (1,120 k-points) and 30 s (2,240 k-points) on 16 vCPUs (AMD EPYC).", "r²SCAN single point (10 atoms, 540 k-points): 43 s on 4 vCPUs (AMD EPYC).", "Together these used 18 vCPU-minutes."]}}